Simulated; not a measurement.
{"formula": "Cs3HgBr5", "space_group": "Pnma", "property": "spin–orbit splittings at the band edges", "method": {"name": "r²SCAN with spin–orbit coupling", "program": "dft", "known_error": "In our tests on 11 semiconductors with no atom heavier than tellurium, r²SCAN's split-off energies were typically 5% under the measured ones (in Carrier and Wei, arXiv:cond-mat/0403409), while its gaps are usually too narrow, and its spin splittings have had only one test against measurement (Sakano et al., arXiv:1205.3005)."}, "notes": ["The bands, and so the gap, were made self-consistent with spin–orbit coupling, with no atom moved.", "The crystal has an inversion, which with time reversal keeps every level twofold, so no band's spins are split.", "The remaining notes are on the crystal's structure and ground state.", "The gap of a halide in r²SCAN+rVV10 is typically 25 to 35% too narrow, by our tests.", "With spin–orbit coupling a gap in r²SCAN+rVV10 is usually too narrow, so it needn't be nearer the real one than the gap without."], "caution": "Some of these results are doubtful; see the notes after them.", "values": {"r²SCAN_gap_without_the_coupling_eV": 2.88, "r²SCAN_gap_with_the_coupling_eV": 2.78, "valence_top_at": "Γ", "conduction_bottom_at": "Γ", "valence_spin_splitting_meV": 0, "valence_spin_splitting_coefficient_α_eV_Å": 0, "conduction_spin_splitting_meV": 0, "conduction_spin_splitting_coefficient_α_eV_Å": 0}, "structure": {"cell": {"a": 9.189, "b": 11.205, "c": 13.847}, "sites": [["Cs", "4c", 0.0756, 0.25, 0.0511], ["Cs", "8d", 0.0786, 0.0162, 0.3308], ["Hg", "4c", 0.1996, 0.25, 0.6113], ["Br", "4c", 0.1226, 0.25, 0.7939], ["Br", "4c", 0.321, 0.25, 0.2619], ["Br", "4c", 0.4557, 0.25, 0.9944], ["Br", "8d", 0.188, 0.545, 0.0641]], "relaxed_in": "r²SCAN+rVV10", "starting_structure": "a measured one from the Crystallography Open Database"}, "ground_state": {"method": "r²SCAN+rVV10", "program": "dft", "energy_above_hull_meV_per_atom": 0, "magnetic_order": "none"}, "notes_on_the_results": {"notes": ["Without the coupling, the valence edge at Γ has three levels within 92 meV. With it, the second pair of levels there lies 87 meV lower than the first, and the third 140 meV lower. The closest fit to one threefold level has a split-off energy of 72 meV. That doesn't count as a value, since without the coupling another level lies only 6.1 meV beyond them, and may be among those pairs.", "Without the coupling, the conduction edge isn't a threefold level that lies clear of the other bands, so it gets no split-off energy.", "The remaining notes are on the crystal's structure and ground state.", "The ground state's band edges weren't searched for again with spin–orbit coupling, so its gap with that may be too wide."]}, "run_times": {"this_property": ["r²SCAN single point (36 atoms, 8 k-points): 26 s on 4 vCPUs (AMD EPYC).", "r²SCAN single point (36 atoms, 36 k-points): 18 s on 16 vCPUs (AMD EPYC).", "r²SCAN single point with band energies, 2 runs (36 atoms, 8 k-points): 13 s (bands at 5 k-points) and 46 s (bands at 52 k-points) on 16 vCPUs (AMD EPYC).", "r²SCAN+SOC single point with band energies (36 atoms, 8 k-points, with a search for the band edges over many further k-points): 66 s on 16 vCPUs (AMD EPYC).", "Together these used 40 vCPU-minutes."]}}